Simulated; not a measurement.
{"material": "Hf0.5Zr0.5O2 with Sc on 12.5% of the cation sites and compensating vacancies on 3.12% of the O sites, stress-free", "series": ["Hf0.5Zr0.5O2 with 4 X on cation sites and 2 anion vacancies, in a cell of 32 formula units, stress-free: the element X changes", "Hf0.5Zr0.5O2 with 2n Sc on cation sites and n anion vacancies, in a cell of 32 formula units, stress-free: the number n changes", "Fluorite oxides with 4 Sc on cation sites and 2 anion vacancies, in a cell of 32 formula units, stress-free: the host changes"], "method": "Plane-wave PAW DFT in our DFT code, with static nuclei, in a neutral periodic cell of 32 formula units, Hf14Zr14Sc4O62. Structures were searched with the learned potential PET-MAD, which also proposed the steps, and relaxed on r²SCAN+rVV10's forces at the k-point (¼, ¼, ¼). Values in r²SCAN, PBEsol and LDA are each relaxed again in that functional, on its own lattice, and HSE06's are single points on the r²SCAN+rVV10 structures. Energies, gaps and charges are taken on four k-points that include Γ, after a search for lower electronic states, which also tries spin in the main method, and in the others if the gap is narrow. A gap is between the last filled and the first empty level there, a defect's included. The smooth cutoff is centred at 570 eV, or 510 eV in HSE06. The cell's edges are free and its angles held. The polar phase's long axis is a, its polar and spacer layers alternate along b, and its polar axis is c. Space groups are those of the pure oxides. The starting state was tested for a plateau by relaxing its atoms further, towards 0.001 eV/Å, and then its cell if they moved, and any fall of over 0.5 meV per formula unit was kept. The reversed states and any minimum on a route weren't tested so. The cations are in one fixed quasi-random arrangement. Coordinations are Hoppe's effective ones, with their weighted bond lengths. The dopants' and vacancies' sites aren't searched again in the reversed state, so it can differ in energy. Uniform reversal is a climbing elastic band on which the rows of anions along c are held in step, as is the ions' net shift along a and b. The atoms are otherwise free. A barrier is its top over the starting state. That top wasn't tested for a second unstable direction, so a lower way may lie beside it. The polarisation is half the charge that a reversal moves along c, by Berry phases. Those phases, and the images' and the reversed state's energies, are at (¼, ¼, ¼). The steepest slope is the field along c at which the band's own path would run downhill throughout. Nothing is relaxed in a field, so it only estimates the intrinsic coercive field. Real films switch by nuclei and moving walls, at lower fields. The free path holds no atoms, and its barrier depends on the cell's size. It was searched with PET-MAD, on which its way between the saddles rests. The other methods have only the saddle that is highest in the main one.", "known_errors": ["The checks against measurements give mean differences, for r²SCAN+rVV10 unless another method is named. Our marks were set beforehand. A value's is in brackets, and changes between compositions or stresses have to be within 50% of their size, with 80% going the right way.", "The polarisation by the tetragonal route, against spontaneous ones inferred from Y-doped HfO2 films: 12% off on 3 values (mark 20%). This met our marks.", "That polarisation, against √3 times the remanent one of (111) HfO2 films with Ce, Y or Zr: 2.1 times as large on 5 values (mark 20%); the changes are 46% off; 2 of 2 go the right way. This missed our marks. A remanent value counts only the part of a film that is polar and switches.", "The steepest slope of a uniform reversal's energy against its polarisation, on the route where it's least, against the coercive fields along c of (111) HfO2 films with Ce, Y or Zr: 7.7 times as large on 5 values (mark 50%). This missed our marks. Films switch by nuclei and moving walls.", "Barriers have no measured values. Other dopants weren't checked, nor the effects of vacancies or strain.", "VASP's r²SCAN+rVV10 differs by 4% on 22 barriers (of 74 meV per formula unit on average).", "In undoped crystals, on 24 barriers (of 106 meV per formula unit on average), the differences from the RPA are 5% for r²SCAN+rVV10, 7% for r²SCAN, 5% for PBEsol, 9% for LDA and 12% for HSE06.", "The free path is searched twice, the second time harder, and the lower sound one is kept. ", "Our DFT code warns that the Berry phases' mesh is coarse, but 2×2×4 k-points changed 15 polarisations by 0.3% at most.", "Another quasi-random arrangement of the dopants changed 48 uniform barriers by 11% on average, and 37 meV per formula unit at most."], "starting_state": {"r²SCAN+rVV10": {"a_b_c_A": [5.216, 5.044, 5.083], "volume_per_cation_site_A3": 33.43, "by_element": {"Sc": {"coordination": 6.2, "bond_A": 2.135, "bader_charge_e": 2.12}, "Hf": {"coordination": 6.6, "bond_A": 2.126, "bader_charge_e": 2.73}, "Zr": {"coordination": 6.5, "bond_A": 2.138, "bader_charge_e": 2.68}, "O": {"coordination": 3.4, "bond_A": 2.133, "bader_charge_e": -1.36}}, "mean_anion_shifts_from_fluorite_A": {"tetragonal_along_a": 0.306, "polar_along_c": 0.218, "antipolar_along_c": 0.216}}, "gap_eV": {"r²SCAN+rVV10": 4.1, "HSE06": 5.25}}, "uniform_reversal": {"by the tetragonal structure": {"motion": "The threefold oxygens go back through their fluorite sites, and the same layers end polar.", "barrier_meV_per_formula_unit": {"r²SCAN+rVV10": 24.7, "r²SCAN": 26.3, "PBEsol": 22.8, "HSE06": 24.2}, "polarisation_uC_per_cm2": {"r²SCAN+rVV10": 41.7, "r²SCAN": 40.6, "PBEsol": 42.3, "LDA": 41.6}, "steepest_slope_as_a_field_there_and_back_MV_per_cm": {"r²SCAN+rVV10": [5.5, 5.2], "r²SCAN": [5.9, 5.4], "PBEsol": [5.1, 4.9], "LDA": [7.3, 4.9]}, "reversed_state's_energy_meV_per_formula_unit": {"r²SCAN+rVV10": 7.3, "r²SCAN": 6.9, "PBEsol": 6.4, "LDA": 8.9}, "r²SCAN+rVV10": {"band": "It began as a straight one by the undistorted tetragonal structure, since a band by way of the relaxed tetragonal minimum was higher.", "anions'_mean_travel_against_the_cations_A": 0.457, "effective_charge_of_an_anion_over_that_travel_e": -1.96, "images": {"charge_switched_uC_per_cm2": [0.0, 5.7, 12.1, 18.6, 25.6, 32.8, 41.0, 49.3, 56.2, 60.8, 70.6, 78.0, 83.4], "energy_meV_per_formula_unit": [0.0, 2.3, 9.0, 15.0, 15.3, 11.1, 10.0, 16.7, 23.1, 24.6, 18.7, 10.8, 7.3], "largest_force_left_eV_per_A": 0.06}}, "top": {"r²SCAN+rVV10": {"a_b_c_A": [5.178, 5.067, 5.076], "volume_per_cation_site_A3": 33.29, "by_element": {"Sc": {"coordination": 6.0, "bond_A": 2.13, "bader_charge_e": 2.12}, "Hf": {"coordination": 6.5, "bond_A": 2.129, "bader_charge_e": 2.73}, "Zr": {"coordination": 6.5, "bond_A": 2.139, "bader_charge_e": 2.69}, "O": {"coordination": 3.4, "bond_A": 2.135, "bader_charge_e": -1.36}}, "mean_anion_shifts_from_fluorite_A": {"tetragonal_along_a": 0.26, "polar_along_c": -0.109, "antipolar_along_c": -0.097}}, "gap_eV": {"r²SCAN+rVV10": 4.31, "HSE06": 5.46}}}, "with the layers changing roles": {"motion": "The spacer layers turn polar as the polar ones turn into spacers. Halfway is the Pbcn structure, or the tetragonal one where the antipolar shift vanishes.", "barrier_meV_per_formula_unit": {"r²SCAN+rVV10": 38.5, "r²SCAN": 37.3, "PBEsol": 36.6, "HSE06": 36.6}, "polarisation_uC_per_cm2": {"r²SCAN+rVV10": 40.6, "r²SCAN": 39.2, "PBEsol": 40.9, "LDA": 40.3}, "steepest_slope_as_a_field_there_and_back_MV_per_cm": {"r²SCAN+rVV10": [7.7, 4.3], "r²SCAN": [6.2, 4.1], "PBEsol": [7.3, 3.4], "LDA": [10.4, 4.5]}, "reversed_state's_energy_meV_per_formula_unit": {"r²SCAN+rVV10": 28.2, "r²SCAN": 26.7, "PBEsol": 28.8, "LDA": 34.0}, "antipolar_shift_near_halfway_A": {"r²SCAN+rVV10": 0.01, "r²SCAN": 0.01, "PBEsol": 0.01, "LDA": 0.01}, "r²SCAN+rVV10": {"anions'_mean_travel_against_the_cations_A": 0.446, "effective_charge_of_an_anion_over_that_travel_e": -1.96, "images": {"charge_switched_uC_per_cm2": [0.0, 3.3, 8.1, 13.3, 18.7, 24.6, 31.0, 39.3, 46.9, 53.7, 59.8, 64.5, 71.1, 76.3, 81.2], "energy_meV_per_formula_unit": [0.0, 0.8, 4.4, 10.5, 15.4, 16.2, 13.5, 12.4, 20.6, 31.3, 37.5, 38.5, 35.4, 30.8, 28.2], "largest_force_left_eV_per_A": 0.07}}, "top": {"r²SCAN+rVV10": {"a_b_c_A": [5.201, 5.072, 5.078], "volume_per_cation_site_A3": 33.49, "by_element": {"Sc": {"coordination": 5.9, "bond_A": 2.12, "bader_charge_e": 2.12}, "Hf": {"coordination": 6.2, "bond_A": 2.114, "bader_charge_e": 2.73}, "Zr": {"coordination": 6.5, "bond_A": 2.142, "bader_charge_e": 2.69}, "O": {"coordination": 3.3, "bond_A": 2.13, "bader_charge_e": -1.36}}, "mean_anion_shifts_from_fluorite_A": {"tetragonal_along_a": 0.282, "polar_along_c": -0.129, "antipolar_along_c": 0.131}}, "gap_eV": {"r²SCAN+rVV10": 4.24, "HSE06": 5.38}}}, "across the cation planes": {"motion": "The threefold oxygens go on through a plane of cations, by the Pbcm structure. That moves charge the opposite way to the other two routes.", "barrier_meV_per_formula_unit": {"r²SCAN+rVV10": 178.8, "r²SCAN": 185.8, "PBEsol": 175.9, "LDA": 179.7, "HSE06": 203.1}, "polarisation_uC_per_cm2": {"r²SCAN+rVV10": 73.2, "r²SCAN": 73.5, "PBEsol": 72.9, "LDA": 76.0}, "steepest_slope_as_a_field_there_and_back_MV_per_cm": {"r²SCAN+rVV10": [18.8, 19.4], "r²SCAN": [19.6, 20.6], "PBEsol": [18.9, 19.6], "LDA": [19.3, 19.7]}, "reversed_state's_energy_meV_per_formula_unit": {"r²SCAN+rVV10": 15.2, "r²SCAN": 14.5, "PBEsol": 14.5, "LDA": 17.3}, "r²SCAN+rVV10": {"anions'_mean_travel_against_the_cations_A": 0.783, "effective_charge_of_an_anion_over_that_travel_e": -2.01, "images": {"charge_switched_uC_per_cm2": [0.0, 8.8, 20.9, 36.5, 54.9, 75.3, 93.1, 110.5, 125.6, 137.6, 146.4], "energy_meV_per_formula_unit": [0.0, 6.4, 39.4, 100.0, 155.6, 178.7, 161.1, 114.6, 54.7, 22.6, 15.2], "largest_force_left_eV_per_A": 0.05}}, "top": {"r²SCAN+rVV10": {"a_b_c_A": [5.256, 5.006, 5.013], "volume_per_cation_site_A3": 32.98, "by_element": {"Sc": {"coordination": 5.6, "bond_A": 2.107, "bader_charge_e": 2.11}, "Hf": {"coordination": 6.1, "bond_A": 2.106, "bader_charge_e": 2.71}, "Zr": {"coordination": 6.1, "bond_A": 2.124, "bader_charge_e": 2.67}, "O": {"coordination": 3.1, "bond_A": 2.103, "bader_charge_e": -1.35}}, "mean_anion_shifts_from_fluorite_A": {"tetragonal_along_a": 0.326, "polar_along_c": 0.615, "antipolar_along_c": 0.616}}, "gap_eV": {"r²SCAN+rVV10": 3.52, "HSE06": 4.57}}}}, "easiest_uniform_route": {"r²SCAN+rVV10": "by the tetragonal structure", "r²SCAN": "by the tetragonal structure", "PBEsol": "by the tetragonal structure", "HSE06": "by the tetragonal structure"}, "lowest_free_path_found": {"search": "PET-MAD relaxed 14 paths, towards 3 reversed states. The one that was kept, by its r²SCAN+rVV10 top, began as the route by the tetragonal structure, taken as a moving front. It has 2 high summits in PET-MAD, of which r²SCAN+rVV10 refined 1.", "barrier_meV_per_formula_unit": {"r²SCAN+rVV10": 21.3, "r²SCAN": 22.8, "PBEsol": 19.3, "LDA": 16.4, "HSE06": 21.0}, "r²SCAN+rVV10": {"barrier_eV_per_cell": 0.68, "barrier_over_the_lowest_uniform_one": 0.86, "rows_of_oxygen_at_the_top": {"under a fifth of the way": 0, "on their way": 7, "over four fifths of the way": 1}}, "top": {"r²SCAN+rVV10": {"a_b_c_A": [5.177, 5.066, 5.077], "volume_per_cation_site_A3": 33.29, "by_element": {"Sc": {"coordination": 6.0, "bond_A": 2.125, "bader_charge_e": 2.12}, "Hf": {"coordination": 6.5, "bond_A": 2.128, "bader_charge_e": 2.73}, "Zr": {"coordination": 6.5, "bond_A": 2.142, "bader_charge_e": 2.69}, "O": {"coordination": 3.4, "bond_A": 2.135, "bader_charge_e": -1.36}}, "mean_anion_shifts_from_fluorite_A": {"tetragonal_along_a": 0.261, "polar_along_c": -0.106, "antipolar_along_c": -0.097}}, "gap_eV": {"r²SCAN+rVV10": 4.25, "HSE06": 5.39}}}, "changes": {"from": "Hf0.5Zr0.5O2, stress-free", "the barrier to uniform reversal by the tetragonal structure, in meV per formula unit": {"r²SCAN+rVV10": -37.5, "r²SCAN": -34.8, "PBEsol": -36.4, "HSE06": -35.2, "methods_agree_on_the_sign": "yes"}, "the barrier to uniform reversal with the layers changing roles, in meV per formula unit": "Not compared, as the two cases' bands pass by different structures halfway.", "the barrier to uniform reversal across the cation planes, in meV per formula unit": {"r²SCAN+rVV10": 30.6, "r²SCAN": 24.0, "PBEsol": 23.5, "LDA": 31.4, "HSE06": 21.6, "methods_agree_on_the_sign": "yes"}, "the barrier on the lowest free path found, in meV per formula unit": {"methods_agree_on_the_sign": "yes", "note": "The two paths lead to different reversed states, by different routes, which the methods can rank differently."}, "the polarisation that reverses by the tetragonal structure, in μC/cm²": {"r²SCAN+rVV10": -12.1, "r²SCAN": -11.4, "PBEsol": -12.2, "LDA": -15.1, "methods_agree_on_the_sign": "yes"}, "the polarisation that reverses across the cation planes, in μC/cm²": {"r²SCAN+rVV10": 5.9, "r²SCAN": 5.0, "PBEsol": 5.9, "LDA": 9.3, "methods_agree_on_the_sign": "yes"}}, "r²SCAN+rVV10_structure_at_the_top_by_the_tetragonal_structure": {"cell_A": [[10.356, 0.0, 0.0], [0.0, 10.133, 0.0], [0.0, 0.0, 10.152]], "fractional_positions": {"Sc": "0.9833 0.0059 0.0292; 0.2555 0.5174 0.2883; 0.4926 0.5034 0.5157; 0.5124 0.7366 0.7487", "Hf": "0.9900 0.0113 0.5217; 0.0016 0.2520 0.7722; 0.9952 0.5025 0.5192; 0.0117 0.7489 0.2732; 0.2412 0.2533 0.5180; 0.2445 0.7411 0.5281; 0.5100 0.2489 0.2808; 0.4990 0.2567 0.7612; 0.5121 0.5142 0.0070; 0.5108 0.7387 0.2726; 0.7539 0.0044 0.7715; 0.7365 0.2520 0.0218; 0.7406 0.2482 0.5280; 0.7409 0.7608 0.0176", "Zr": "0.0122 0.2502 0.2673; 0.9911 0.5068 0.0307; 0.0099 0.7470 0.7787; 0.2572 0.0026 0.2687; 0.2381 0.9990 0.7526; 0.2341 0.2227 0.0026; 0.2608 0.5055 0.7746; 0.2401 0.7380 0.0304; 0.5033 0.0150 0.0297; 0.4933 0.0018 0.5221; 0.7607 0.0068 0.2766; 0.7573 0.5079 0.2750; 0.7617 0.5121 0.7720; 0.7472 0.7491 0.5220", "O": "0.1389 0.1110 0.1409; 0.1077 0.1188 0.3902; 0.1362 0.1233 0.6365; 0.0982 0.1113 0.8887; 0.1108 0.3597 0.1194; 0.1567 0.3702 0.3828; 0.0877 0.3634 0.6252; 0.1621 0.3488 0.8632; 0.1389 0.6139 0.1523; 0.1101 0.6244 0.4021; 0.1439 0.6175 0.6491; 0.1110 0.6090 0.8981; 0.0901 0.8583 0.1247; 0.1704 0.8627 0.3785; 0.0942 0.8716 0.6310; 0.1778 0.8473 0.8691; 0.3884 0.1592 0.1388; 0.3562 0.1368 0.3937; 0.3879 0.1277 0.6465; 0.3509 0.0831 0.8965; 0.4051 0.3928 0.3628; 0.3451 0.3750 0.6387; 0.3990 0.3741 0.9034; 0.3932 0.6108 0.1453; 0.3618 0.6490 0.3956; 0.3897 0.6220 0.6432; 0.3670 0.6388 0.8943; 0.3424 0.8945 0.1038; 0.4215 0.8999 0.3595; 0.3511 0.8767 0.6365; 0.6394 0.1191 0.1486; 0.6097 0.1159 0.4015; 0.6380 0.1223 0.6530; 0.5933 0.1462 0.9031; 0.5749 0.3659 0.1281; 0.6652 0.3558 0.3729; 0.5918 0.3636 0.6257; 0.6531 0.3860 0.8844; 0.6473 0.6216 0.1391; 0.6107 0.6126 0.3918; 0.6458 0.6213 0.6431; 0.6171 0.6357 0.8905; 0.5866 0.8599 0.1269; 0.6660 0.8559 0.3707; 0.5983 0.8667 0.6236; 0.6299 0.8914 0.8859; 0.8872 0.1457 0.1447; 0.8587 0.1373 0.3990; 0.8889 0.1376 0.6445; 0.8437 0.1401 0.8910; 0.8376 0.3963 0.1218; 0.9138 0.3950 0.3686; 0.8405 0.3933 0.6235; 0.9112 0.3928 0.8767; 0.8932 0.6431 0.1452; 0.8610 0.6362 0.3943; 0.8992 0.6381 0.6440; 0.8617 0.6378 0.8973; 0.8350 0.8977 0.1256; 0.9170 0.8936 0.3744; 0.8418 0.8963 0.6240; 0.8991 0.8864 0.8766"}}, "run_times": ["tighter r²SCAN+rVV10 relaxations of the phases in our DFT code, 12 runs (94 atoms): 58 to 135 s each on 8 vCPUs (Intel Xeon).", "one route's r²SCAN+rVV10 relaxations and elastic bands in our DFT code, with starts and steps from PET-MAD, 4 runs (94 atoms): 1,023 to 1,492 s each on 4 vCPUs (AMD EPYC).", "a search for paths with PET-MAD, and its r²SCAN+rVV10 saddles in our DFT code (94 atoms): 1,439 s on 8 vCPUs (AMD EPYC).", "a search for paths with PET-MAD, and its r²SCAN+rVV10 saddles in our DFT code (94 atoms): 1,412 s on 16 vCPUs (AMD EPYC).", "r²SCAN+rVV10 single points in our DFT code, with a search for lower electronic states and Bader charges (94 atoms): 1,074 s on 8 vCPUs (AMD EPYC).", "the phases, bands and saddle relaxed again in r²SCAN, in our DFT code, with steps from PET-MAD (94 atoms): 2,727 s on 4 vCPUs (AMD EPYC).", "tighter r²SCAN relaxations of the phases in our DFT code (94 atoms): 533 s on 8 vCPUs (Intel Xeon).", "r²SCAN single points in our DFT code, with a search for lower electronic states (94 atoms): 704 s on 8 vCPUs (AMD EPYC).", "the phases, bands and saddle relaxed again in PBEsol, in our DFT code, with steps from PET-MAD (94 atoms): 1,404 s on 4 vCPUs (AMD EPYC).", "tighter PBEsol relaxations of the phases in our DFT code (94 atoms): 464 s on 8 vCPUs (Intel Xeon).", "PBEsol single points in our DFT code, with a search for lower electronic states (94 atoms): 104 s on 8 vCPUs (AMD EPYC).", "the phases, bands and saddle relaxed again in LDA, in our DFT code, with steps from PET-MAD (94 atoms): 2,494 s on 4 vCPUs (AMD EPYC).", "tighter LDA relaxations of the phases in our DFT code (94 atoms): 213 s on 8 vCPUs (Intel Xeon).", "LDA single points in our DFT code, with a search for lower electronic states (94 atoms): 104 s on 8 vCPUs (AMD EPYC).", "HSE06 single points in our DFT code, with a search for lower electronic states (94 atoms): 69 s on one H200.", "r²SCAN+rVV10 single points in our DFT code, with a search for lower electronic states and Berry phases (94 atoms): 1,620 s on 8 vCPUs (AMD EPYC).", "r²SCAN single points in our DFT code, with a search for lower electronic states and Berry phases (94 atoms): 1,115 s on 16 vCPUs (AMD EPYC).", "PBEsol single points in our DFT code, with a search for lower electronic states and Berry phases (94 atoms): 340 s on 8 vCPUs (AMD EPYC).", "LDA single points in our DFT code, with a search for lower electronic states and Berry phases (94 atoms): 347 s on 8 vCPUs (AMD EPYC).", "r²SCAN+rVV10 single points in our DFT code, with a search for lower electronic states, 2 runs (94 atoms): 141 to 146 s each on 8 vCPUs (AMD EPYC)."]}